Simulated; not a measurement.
{"formula": "NbCr2", "space_group": "P6_3/mmc", "property": "Bader charges", "method": {"name": "r²SCAN, with Bader's analysis of the density", "program": "our DFT code", "known_error": "In our tests on over 100 crystals, our DFT code's and VASP's mean charges of an element differed by 0.01 e in the median, and by about 0.3 e at most, in perchlorates, where our DFT code's match a calculation with all the electrons."}, "notes": ["A Bader charge is not an oxidation state: in a salt it's usually smaller, and in an alloy it also counts how the atoms share the space.", "Our own script averages the atoms' charges, and gives any maximum of the density on a bond between two like atoms of a non-metal or metalloid to those atoms.", "Electrons between the atoms, as in an electride, count as an atom's unless the density has a maximum there.", "The remaining notes are on the crystal's structure and ground state.", "r²SCAN puts the magnetic metals Cr, Fe and Co too low in energy beside many of their compounds, so one that has been made can seem unstable, most of all where that element is among its competing phases."], "caution": "The crystal's structure or ground state is in some doubt; see the notes after the results.", "values": {"mean_charges_e": {"Nb": 0.78, "Cr": -0.39}, "mean_basin_volumes_Å3": {"Nb": 14.9, "Cr": 13.3}}, "structure": {"cell": {"a": 4.876, "c": 8.056}, "sites": [["Nb", "4f", "1/3", "2/3", 0.0595], ["Cr", "2a", 0, 0, 0], ["Cr", "6h", 0.8302, 0.6604, 0.25]], "relaxed_in": "r²SCAN", "starting_structure": "a calculated one from the Materials Project"}, "ground_state": {"method": "r²SCAN", "program": "our DFT code", "energy_above_hull_meV_per_atom": 168, "magnetic_order": "antiferromagnetic", "kind_of_order_is_decided_in_this_method": false}, "notes_on_the_results": {"notes": ["The remaining notes are on the crystal's structure and ground state.", "Another structure of this formula, a measured one (COD 1524739) in space group Fd-3m, lies 17 meV per atom below the crystal.", "The magnetic order is undecided, since the lowest states are too close to rank with confidence. DFT often gives a metal weak moments that the real one lacks, so this one's may not be real."]}, "run_times": {"this_property": ["Our DFT code, r²SCAN single point with Bader charges (24 atoms, 300 k-points, spin-polarised): 1.9 min on 16 vCPUs (AMD EPYC)."]}}